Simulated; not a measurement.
{"formula": "C13H14Cl2N2Zn", "space_group": "P2_1/m", "property": "relaxed structure and formation energy", "method": {"name": "r²SCAN+rVV10", "program": "dft", "known_error": "On molecular and organic crystals with hydrogen in our tests, none with a Hubbard U, it put 14 formation energies 0.1 eV per atom below their measured enthalpies, and made volumes 5% too small, on average. Its competing phases and elements may have used one too. Put on one zero, their energies agreed within 0.13 meV per atom in nine of ten, but about one magnetic run in fifty ended in another state."}, "notes": ["The hull is built from a list of measured and predicted phases of these elements, in the same method. Most of those were relaxed by a learned potential and then loosely by DFT, which in a few left the potential's cell as it was.", "The formation energy leaves out zero-point energy, which matters with so much hydrogen.", "An organic compound can lie far above the hull and still keep, since its bonds change only over high barriers.", "The groups are judged by their atoms' distances, and leave out bonds to metals.", "A label such as H1 counts that element's sites, in the structure's order.", "The formation energy is relative to N₂ molecules, H₂ molecules, hcp Zn, graphite and Cl₂ molecules.", "Our list of phases has no other structure of this formula, so none was compared.", "The gap in r²SCAN+rVV10 is typically 20 to 30% too narrow, by our tests."], "values": {"formation_energy_eV_per_atom": -0.195, "energy_above_hull_meV_per_atom": 150, "cohesive_energy_eV_per_atom": 4.78, "band_gap_eV": 3.96, "gap_is_direct": true, "least_direct_gap_eV": 3.96, "density_g_per_cm3": 1.68, "volume_Å3_per_atom": 10.32, "magnetic_order": "none", "covalent_groups_of_non_metals_per_formula_unit": {"C13H14N2": 1}, "dimensions_of_bonding": 1, "is_polar": false, "nearest_neighbours_Å": {"H–C": 1.08, "N–C": 1.34, "C–C": 1.38, "N–Zn": 2.03, "Zn–Cl": 2.24}, "neighbours": {"N": "2 C at 1.34 Å (118° apart) and 1 Zn at 2.03 Å", "H1, H2, H3, H4, H5, H6, H7 and H8": "1 C at 1.08 to 1.10 Å", "Zn": "2 N at 2.03 Å (113° apart) and 2 Cl at 2.24 Å [ZnN₂Cl₂ tetrahedron, angles 103 to 128°]", "C1 and C6": "2 H at 1.09 to 1.10 Å (107 to 108° apart) and 2 C at 1.49 to 1.53 Å (C–C–C 110 to 111°)", "C2 and C7": "1 H at 1.08 Å, 1 N at 1.34 Å and 1 C at 1.38 Å (N–C–C 122°)", "C3": "3 C (1 at 1.39, 1 at 1.40 and 1 at 1.49 Å)", "C4 and C5": "1 H at 1.08 to 1.09 Å and 2 C at 1.38 to 1.40 Å (C–C–C 120°)", "Cl1 and Cl2": "1 Zn at 2.24 Å"}, "lowest_mixture_of_other_formulas": [{"formula": "Zn(NH3)2Cl2", "space_group": "Ima2", "share_of_atoms": 0.344, "formation_energy_eV_per_atom": -0.771, "structure_is_by_analogy": true}, {"formula": "C", "share_of_atoms": 0.344}, {"formula": "CH4", "space_group": "I-43m", "share_of_atoms": 0.312, "formation_energy_eV_per_atom": -0.258, "structure_is_from": "the Materials Project"}], "energy_above_that_mixture_meV_per_atom": 150}, "structure": {"cell": {"a": 5.029, "b": 12.761, "c": 10.31, "beta": 93.26}, "sites": [["N", "4f", 0.2572, 0.1177, 0.2383], ["H", "2e", 0.0278, 0.25, 0.8368], ["H", "2e", 0.8882, 0.25, 0.676], ["H", "4f", 0.032, 0.1454, 0.0681], ["H", "4f", 0.1807, 0.5794, 0.4489], ["H", "4f", 0.2697, 0.0058, 0.9055], ["H", "4f", 0.2883, 0.1546, 0.6037], ["H", "4f", 0.4174, 0.1485, 0.7672], ["H", "4f", 0.4604, 0.079, 0.41], ["Zn", "2e", 0.4751, 0.25, 0.2182], ["C", "2e", 0.0767, 0.25, 0.7347], ["C", "4f", 0.0583, 0.094, 0.1515], ["C", "4f", 0.0694, 0.0555, 0.7251], ["C", "4f", 0.1089, 0.5092, 0.8333], ["C", "4f", 0.1412, 0.5306, 0.3638], ["C", "4f", 0.2341, 0.151, 0.7051], ["C", "4f", 0.2969, 0.056, 0.343], ["Cl", "2e", 0.5574, 0.25, 0.007], ["Cl", "2e", 0.7689, 0.25, 0.3899]], "relaxed_in": "r²SCAN+rVV10", "before_relaxation": {"source": "a measured one from the Crystallography Open Database", "space_group": "P2_1/m", "cell": {"a": 5.225, "b": 12.937, "c": 10.542, "beta": 94.25}, "sites": [["N", "4f", 0.2451, 0.1185, 0.2407], ["H", "2e", 0.0234, 0.25, 0.8225], ["H", "2e", 0.9044, 0.25, 0.6816], ["H", "4f", 0.0199, 0.1343, 0.0861], ["H", "4f", 0.1829, 0.5711, 0.4316], ["H", "4f", 0.2352, 0.0058, 0.8907], ["H", "4f", 0.2641, 0.1544, 0.6216], ["H", "4f", 0.3677, 0.1499, 0.765], ["H", "4f", 0.4219, 0.0732, 0.4016], ["Zn", "2e", 0.4591, 0.25, 0.2207], ["C", "2e", 0.0646, 0.25, 0.7343], ["C", "4f", 0.0522, 0.0926, 0.1573], ["C", "4f", 0.0574, 0.0563, 0.7261], ["C", "4f", 0.1016, 0.5081, 0.8299], ["C", "4f", 0.1447, 0.5299, 0.3605], ["C", "4f", 0.2131, 0.1524, 0.7082], ["C", "4f", 0.2886, 0.0567, 0.3416], ["Cl", "2e", 0.546, 0.25, 0.0159], ["Cl", "2e", 0.7497, 0.25, 0.3888]]}}, "measured": ["Measured at an unlisted temperature: a = 5.225 Å, b = 12.937 Å, c = 10.542 Å and β = 94.25° (Chen et al., Acta Crystallographica C, 2004; COD 2014029). The relaxed volume is 7.0% smaller. In the measured cell, the relaxed fractional coordinates put every atom but H within 0.12 Å of its measured place, and every H within 0.26 Å. A measured place of H is often rough, above all where it was found with X-rays, which hardly see H and put it too near the atom that it is bonded to."], "notes_on_the_results": {"notes": ["DFT reaches this structure both by itself and after a learned potential has taken the relaxation's first steps. No distortion of lower symmetry was looked for, except any that an order of spins or orbitals brings, so the crystal may be unstable against one.", "Its volume ends 7% smaller than in the measured structure from which it began. The calculation leaves out thermal and zero-point expansion.", "The strongest bonds, judged by their lengths, form chains, and the shortest contact between those is H–H at 2.25 Å. Between atoms other than H it is C–C at 3.31 Å.", "No moments survive from a start with parallel spins.", "The band gap is direct, at Γ. The valence bands are as high at the zone-boundary point k = (0.5, 0, 0), to within 0.01 eV. Here k is in the reciprocal axes of the conventional cell."]}, "run_times": {"relaxation_and_ground_state": ["The learned potential PET-MAD, first guess at the structure, which DFT may not use (64 atoms): 26 s on 4 vCPUs (Intel Xeon).", "r²SCAN+rVV10 single point, 2 runs (64 atoms, 20 k-points, spin-polarised): 16 to 21 s each on 16 vCPUs (AMD EPYC).", "r²SCAN+rVV10 relaxation, 5 runs (64 atoms): from 15 s (20 k-points, 2 steps) to 48 s (20 k-points, 14 steps) on 16 vCPUs (AMD EPYC), summing to 2.0 min.", "r²SCAN+rVV10 single point with band energies, 2 runs (64 atoms, 20 k-points): 20 s (bands at 44 k-points) and 22 s (bands at 40 k-points) on 16 vCPUs (AMD EPYC).", "Together these used 55 vCPU-minutes."]}}